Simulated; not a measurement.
{"formula": "Fe2Ni2Ir", "space_group": "C2/m", "property": "orbital make-up of the electronic states", "method": {"name": "r²SCAN, with Löwdin's projections of the states", "program": "our DFT code", "known_error": "In our tests on 61 crystals, our DFT code and VASP agreed within 0.05 eV on a centre and 1 point on a share nine times in ten, but another choice of orbitals often changes a share by 10 to 60% of itself, and typically moves a centre by 0.1 eV, or by 0.3 for an early metal's d and 0.7 for a metal's p."}, "notes": ["Our DFT code projects the states on free atoms' orbitals, made orthogonal by Löwdin's method, and our own script averages over energy, so counts and shares are approximate.", "A shell's centre is the mean energy of the middle 80% of its filled states, over all its element's atoms, and its marks are the means around their 10% and 90% points. Its count includes its share of the bonds, so a formally empty shell has one too.", "Energies are from the Fermi level, and states are counted down to −12 eV. A shell may have gaps between its marks, so its centre is a mean and needn't be a level. Weight in a distant band can pull a mark far out, and the centre too.", "Densities of states are of both spins, and are converged to about 5%, except beside narrow peaks and in dips. Those at the Fermi level are averaged over about 0.1 eV, so beside a steep edge they take in its tail.", "The rest of the states lies in shells that aren't named, such as most elements' outer s, or in no orbital, as between the atoms. Most metals' empty p shells aren't projected on, so their neighbours' counts and shares take in part of that weight.", "These states are calculated without spin–orbit coupling, which would split Ir 5d.", "The remaining notes are on the crystal's structure and ground state.", "r²SCAN puts the magnetic metals Cr, Fe and Co too low in energy beside many of their compounds, so one that has been made can seem unstable, most of all where that element is among its competing phases.", "The magnetic orders were compared without spin–orbit coupling, which is strong on Ir, and can change which is lowest.", "r²SCAN can give a metal moments that are too large, or that the real one lacks, and can choose the wrong order."], "values": {"filled_shells": {"Fe 3d": {"electrons_per_atom": 6.6, "centre_eV": -3.32, "lower_mark_eV": -5.4, "upper_mark_eV": -1.0}, "Ni 3d": {"electrons_per_atom": 8.8, "centre_eV": -2.23, "lower_mark_eV": -4.3, "upper_mark_eV": -0.8}, "Ir 5d": {"electrons_per_atom": 8.2, "centre_eV": -3.33, "lower_mark_eV": -5.6, "upper_mark_eV": -0.8}}, "states_at_the_fermi_level_per_eV_per_atom": 0.56, "mean_states_per_eV_per_atom_in_ranges_from_the_fermi_level": {"−1.5 to 0 eV": 1.3, "−0.3 to 0 eV": 0.57, "0 to 0.3 eV": 0.61, "0 to 1.5 eV": 0.82}, "shares_at_the_fermi_level_percent": {"Fe 3d": 39, "Ni 3d": 33, "Ir 5d": 13, "the rest": 15}, "states_at_the_fermi_level_per_eV_per_atom_of_its_element": {"Fe 3d": 0.54, "Ni 3d": 0.46, "Ir 5d": 0.36}}, "structure": {"cell": {"a": 7.979, "b": 3.642, "c": 5.697, "beta": 133.29}, "sites": [["Fe", "4i", 0.4096, 0, 0.2119], ["Ni", "4i", 0.197, 0, 0.5945], ["Ir", "2a", 0, 0, 0]], "relaxed_in": "r²SCAN", "starting_structure": "a calculated one from the Alexandria database"}, "ground_state": {"method": "r²SCAN", "program": "our DFT code", "energy_above_hull_meV_per_atom": 76, "magnetic_order": "ferromagnetic"}, "notes_on_the_results": {"notes": ["Within 1.5 eV of the Fermi level the density of states, per eV and atom and averaged over about 0.1 eV, is highest (1.78) at −0.85 eV. Within 1.5 eV of the Fermi level it is lowest (0.54) at −0.05 eV."]}, "run_times": {"this_property": ["Our DFT code, r²SCAN single point with density of states (5 atoms, 12×12×12 k-mesh, 21×21×21 k-mesh for the density of states, spin-polarised): 2.2 min on 16 vCPUs (AMD EPYC)."]}}